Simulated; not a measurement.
{"formula": "ZnAl10O16", "space_group": "R3m", "property": "point defect", "of": {"defect": "interstitial H"}, "method": {"name": "HSE06 supercell at one k-point, with the atoms held where r²SCAN left them after a search in PBEsol, and corrected for its size", "program": "VASP 6.6.1, with our DFT code for the band gap and the permittivities, and pydefect 0.10.1 for the correction", "known_error": "Hydrogen's levels were 0.09 eV from measured ones on average in eight semiconductors, though in wide gaps it came out deep where a shallow state is also seen."}, "notes": ["Charges from +1 to −1 were calculated, in a supercell of 81 atoms whose images lie 9.6 Å apart. There, at one mean-value k-point, away from Γ, VASP relaxed eleven defect structures with PBEsol, and then, with r²SCAN, the best at each charge that the defect held. A relaxation stops, often at its first step in the second functional, once it is predicted to gain under 4 meV more in the first or 8 meV in the second, and that gain is counted. One that runs out of steps may have up to 50 meV left. The size correction (after Kumagai and Oba) uses a static permittivity of 8.4 to 8.6 by axis.", "But for a few atoms, the crystal's cell is nearly 2 copies of a smaller one. The smaller cell's bands and phonon branches are folded into this one's zone, so a gap may be direct, or a state or mode lie at Γ, only by that folding.", "Only its likeliest places were calculated, so a lower one may have been missed. Only the nearest neighbours are listed, so longer bonds may be left out.", "The remaining notes are on the crystal's structure and ground state.", "The gap in r²SCAN is typically 20 to 30% too narrow, by our tests."], "caution": "Some of these results are doubtful; see the notes after them.", "values": {"host_band_gap_eV": 6.41, "stable_charges": null, "transition_levels": [{"charges": "+1/-1", "above_valence_band_eV": null, "below_conduction_band_eV": null}]}, "structure": {"cell": {"a": 5.656, "c": 27.116}, "sites": [["Zn", "3a", 0, 0, 0.0002], ["Al", "3a", 0, 0, 0.1185], ["Al", "3a", 0, 0, 0.3118], ["Al", "3a", 0, 0, 0.5001], ["Al", "3a", 0, 0, 0.6213], ["Al", "9b", 0.1615, 0.8385, 0.8895], ["Al", "9b", 0.1686, 0.8314, 0.3968], ["O", "3a", 0, 0, 0.1874], ["O", "3a", 0, 0, 0.4344], ["O", "3a", 0, 0, 0.6878], ["O", "3a", 0, 0, 0.9273], ["O", "9b", 0.1542, 0.8458, 0.2676], ["O", "9b", 0.165, 0.835, 0.7629], ["O", "9b", 0.166, 0.834, 0.5237], ["O", "9b", 0.1875, 0.8125, 0.0217]], "relaxed_in": "r²SCAN", "starting_structure": "a calculated one from the Materials Project"}, "ground_state": {"method": "r²SCAN", "program": "our DFT code", "energy_above_hull_meV_per_atom": 29, "magnetic_order": "none"}, "notes_on_the_results": {"notes": ["VASP then ran HSE06 on two of the defect's structures and on the perfect cell, with the atoms held. Those are the states that were stable in r²SCAN or might become so, and the hybrid hasn't tested any other charge. The valence-band top is the perfect cell's highest level, moved by r²SCAN's step from its k-point to the true top, and the gap of 6.4 eV is HSE06's by our DFT code.", "As the Fermi level rises through the gap, the defect's charge seems to go from +1 to −1. (+1/−1) isn't settled: at a charge of 0, the search for a trapped electron found only one that has at most a quarter of its orbital on any one atom, and whose depth this method can't give. Whatever that state's energy, the charges +1 and −1 cross 4.98 eV above the valence-band top and 1.42 eV below the conduction-band bottom, so the donor level is at least that deep. The charge of −1 may not be stable at all, since the state at a charge of 0 may lie lower.", "Counting from the valence-band top, the study from r²SCAN's energies, in the same gap, has (+1/−1) unsettled at 4.97 eV.", "At a charge of +1, it has 1 O at 1.00 Å. At a charge of −1, it has 2 Al at 1.58 Å.", "HSE06 often makes so wide a gap too narrow, by a few tenths of an eV or, in the widest, by over 2 eV, so levels may lie further from one edge or both than is given, and one just inside the true gap may be missed."]}, "run_times": {"this_property": ["Our DFT code, r²SCAN single point (27 atoms, 32 k-points): 10 s on 4 vCPUs (Intel Xeon Platinum 8488C).", "Our DFT code, HSE06 single point with band energies (27 atoms, 25 k-points, bands at 1 k-point): 41 s on 16 vCPUs (AMD EPYC).", "Our DFT code, r²SCAN single point with band energies (27 atoms, 108 k-points, bands at 4 k-points): 18 s on 4 vCPUs (AMD EPYC).", "Our DFT code, r²SCAN DFPT Γ-point phonons, permittivity and Born charges with their ground state (27 atoms, 32 k-points, further k-points of its own for the field's response): 43 s on 16 vCPUs (AMD EPYC).", "pydefect, finite-size charge corrections, 16 runs: 2 to 4 s each on 4 vCPUs (AMD EPYC), summing to 35 s.", "Its runs, timed or not, include those on the perfect crystal, and the semilocal search for the defect's structures."]}}